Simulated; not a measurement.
{"formula": "SrCu2F8", "space_group": "C2/m", "property": "refractive index and optical absorption", "method": {"name": "r²SCAN+rVV10 by independent particles, moved to HSE06's gap, without excitons, local fields, phonons or spin–orbit coupling", "program": "dft"}, "notes": ["The onsets share the error of HSE06's gap. In our one test on a compound with trivalent Cu, Ag or Au, the mixed-valent AgO, HSE06's gap was a few tenths of an eV narrower than the measured one, though it often overstates other metals' gaps between d levels.", "Coordinates of k are in the reciprocal axes of the conventional cell.", "The remaining notes are on the crystal's structure and ground state.", "In our tests on oxides and fluorides of Cu or Ag that is beyond divalent, the gap in r²SCAN+rVV10 was typically 45 to 65% narrower than HSE06's, which may itself be too wide."], "caution": "Some of these results are doubtful; see the notes after them.", "values": {"refractive_index_at_long_wavelengths": 1.61, "electronic_permittivity": 2.6, "refractive_index_at_589_nm": 1.65, "refractive_index_at_589_nm_by_polarisation": {"at 4° from c": 1.42, "nearly perpendicular to the bc plane": 1.74, "along b": 1.76}, "birefringence_at_long_wavelengths": 0.301, "birefringence_at_589_nm": 0.336, "abbe_number": 25, "onset_of_direct_absorption_at_1_per_μm_eV": 3.7, "onset_above_band_gap_eV": 0.23, "onset_of_direct_absorption_at_10_per_μm_eV": 4.82, "direct_absorption_at_589_nm_per_μm": 0, "efficiency_of_an_ideal_solar_cell_0.5_μm_thick_by_direct_absorption_percent": 0.5}, "structure": {"cell": {"a": 8.623, "b": 7.346, "c": 4.858, "beta": 101.37}, "sites": [["Sr", "2a", 0, 0, 0], ["Cu", "4i", 0.3801, 0, 0.72], ["F", "4i", 0.1725, 0, 0.6654], ["F", "4i", 0.4109, 0, 0.2279], ["F", "8j", 0.12, 0.262, 0.2672]], "relaxed_in": "r²SCAN+rVV10", "starting_structure": "a calculated one from the Alexandria database"}, "ground_state": {"method": "r²SCAN+rVV10", "program": "dft", "energy_above_hull_meV_per_atom": 108, "magnetic_order": "none"}, "notes_on_the_results": {"notes": ["The shift to HSE06's gap, of 2.34 eV, is probably set by d or f levels. It would then be false for the other transitions, and this spectrum far from the real one.", "Every transition is moved up by 2.34 eV, which makes the least direct gap 3.67 eV, as in HSE06. The band gap in HSE06 is 3.47 eV, and without phonons nothing is absorbed between the two.", "The transition across r²SCAN+rVV10's least direct gap, at a point near k = (0.79, 0, −0.53), is weak: its Kane energy 2|p|²/m is 0.01 eV, as a mean over polarisations. No transition at that point up to 3.0 eV higher has a mean Kane energy of 1 eV.", "Some polarisation reaches 1 per μm at 3.67 eV, and at 3.81 eV all of them do, a spread of 0.15 eV. The first polarisation lies at 18° from c and the last at 32° from a, 87° apart.", "Up to 11 eV, the mean ε₂, smoothed by 0.1 eV, has peaks of 0.44 at 4.3 eV, 1.0 at 4.9 eV, 2.5 at 5.5 eV and 7.5 at 7.1 eV.", "The shift exceeds the gap that it corrects, so the strength of the absorption near the edge is uncertain. Local fields would lower the index and the absorption most for light polarised perpendicular to its layers. In our tests on four layered semiconductors, that index less the one within the layers was 0.2 to 0.6 too high, so a large birefringence may be half the real one, and a small one many times too small or of the wrong sign.", "If this gap lies between the filled and the empty d levels of Cu, HSE06 may overstate it, since in pyrite it sets such levels over 1 eV farther apart than GW does (Zhang and Jiang, 2021, Front. Chem. 9, 747972). The onsets would then be too high, and the index too low.", "In hindsight, the test on AgO probably shows no error of HSE06's.", "The remaining notes are on the crystal's structure and ground state.", "Another structure of this formula, one from Alexandria in space group C2, lies 41 meV per atom below the crystal."], "on_the_method": {"known_error": "In our test on pyrite, in which so large a shift was set by d levels, this method put the edge of absorption over 1 eV too high."}}, "run_times": {"this_property": ["HSE06 single point with band energies (11 atoms, 108 k-points, bands at 6 k-points): 20 s on 16 vCPUs (AMD EPYC).", "r²SCAN+rVV10 single point with independent-particle optics (11 atoms, 120 k-points, 60-point k-mesh for the optics, 91 bands, k·p interpolation between the k-points): 48 s on 4 vCPUs (AMD EPYC).", "r²SCAN+rVV10 single point with independent-particle optics (11 atoms, 120 k-points, 1 k-point for the optics, 20 empty bands): 22 s on 4 vCPUs (AMD EPYC).", "Together these used 10 vCPU-minutes."]}}